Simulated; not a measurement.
{"material": "amorphous Zr₅₀Hf₂₈Nb₂₂ oxide", "family": "amorphous high-κ oxides", "design": {"base": "Zr", "second": "Hf", "second_percent": 28, "third": "Nb", "third_percent": 22, "fourth": null, "fourth_percent": 0, "nitrogen": 0}, "nominal_atomic_percent": {"Hf": 9.0, "Nb": 7.07, "O": 67.85, "Zr": 16.08}, "method": "One cell of this glass, which learned potentials quenched from the melt and DFT then relaxed. One cell's values scatter about the glass's. Springs kept the hot anions from pairing. So fast a quench leaves more disorder than a real glass has, and the composition may really crystallise or unmix. VASP then calculated the cells in r²SCAN+rVV10 at one k-point, without spin. A cell counts as relaxed if no force is over 0.15 eV/Å. A learned potential proposes how the ions follow a strain or a field, and directions in which it slides are pinned. That can leave one cell's modulus a fifth too high. The moduli are Voigt's averages, an upper bound. Neighbours are counted within 1.32 times the cation's usual distance to its three nearest anions, and their means are over the cations. The mean bond length averages each kind of bond's median. The formation energy is from the elements' crystals and molecules, whose runs had their own cutoff and k-meshes, with no correction. The electrons' responses are plain r²SCAN's. The spectrum is of independent electrons on a finer mesh, with the empty bands raised by HSE06's shift. Tauc's line is fitted where α is 30,000 to 200,000 per cm, and no gap is given where it ends well below the cells' lowest transitions. The index is at 633 nm, from ε∞ in a finite field, with that spectrum's dispersion.", "check_against_measurements": {"summary": "Against measurements on dense films and bulk glasses of oxides and oxynitrides, this method's mean error, and its root-mean-square error in a change, were: density 1% low and 5% (45 cases); Young's modulus 18% low and 21% (29 cases); index 1% high and 3% (34 cases); dielectric constant κ 3% low and 37% (76 cases); Tauc gap 13% low and 23% (31 cases, and 1 with no value). Over amorphous materials of all sorts, they were 1% high and 2% for 50 bond lengths, and 1% high and 13% for 53 coordination numbers. No formation energy or thermal conductivity was compared.", "properties": {"density": {"bar": "met", "least_change_taken_as_resolved": "12%"}, "Young's modulus": {"bar": "missed, with an error in a change of 21% (23% among films), against a bar of 11% and 64% for predicting no change", "least_change_taken_as_resolved": "26%"}, "refractive index": {"bar": "missed, with an error in a change of 4.1% among films, against a bar of 3.5% and 19% for predicting no change", "least_change_taken_as_resolved": "7%"}, "dielectric constant κ": {"bar": "missed, with an error in a change of 37% (45% among films), against a bar of 15% and 90% for predicting no change", "least_change_taken_as_resolved": "57%"}, "Tauc gap": {"bar": "missed, with an error in a change of 23%, against a bar of 9% and 39% for predicting no change", "least_change_taken_as_resolved": "26%"}, "mean bond length": {"bar": "missed, with an error in a change of 2.7% among films, against a bar of 2% and 22% for predicting no change", "least_change_taken_as_resolved": "4%"}, "mean coordination number": {"bar": "missed, with an error in a change of 13% (15% among films), against a bar of 10% and 69% for predicting no change", "least_change_taken_as_resolved": "17%"}}}, "known_limit": "In the comparison with measurements, five of nine films with much La or Zr had a calculated κ of 1.6 to 1.8 times the measured one, though two of LaLuO₃ had a third too little. So a rise in κ that comes from adding either may not be real.", "atoms_in_the_cell": {"Hf": 9, "Nb": 6, "O": 65, "Zr": 16}, "density_g_per_cm3": 6.776, "youngs_modulus_gpa": 140.458, "mean_coordination": 6.484, "mean_bond_length_angstrom": 2.109, "formation_energy_ev_per_atom": -3.53, "static_dielectric_constant": 25.092, "refractive_index": 2.238, "tauc_gap_ev": 4.418, "bulk_modulus_gpa": 128.268, "shear_modulus_gpa": 53.305, "electronic_dielectric_constant": 4.815, "hse06_gap_between_levels_at_gamma_ev": 4.274, "failures": [], "structure_from_the_learned_potential": {"cubic_cell_side_angstrom": 10.475, "positions_angstrom": {"Hf": [[0.159, 7.66, 10.1], [2.367, 7.112, 2.093], [2.755, 5.841, 8.123], [4.989, 7.437, 4.962], [5.505, 4.505, 5.96], [8.879, 4.462, 6.131], [7.698, 9.243, 10.467], [8.206, 1.999, 0.529], [0.501, 6.981, 5.873]], "Nb": [[4.347, 1.967, 4.299], [0.805, 2.657, 8.436], [3.44, 2.428, 0.993], [0.609, 4.726, 0.42], [2.361, 8.92, 7.673], [9.32, 5.607, 3.019]], "O": [[4.489, 2.77, 9.92], [6.599, 7.776, 6.482], [7.714, 2.908, 9.117], [3.701, 10.18, 8.469], [7.896, 2.582, 6.189], [2.307, 7.895, 5.986], [2.249, 2.413, 3.804], [2.568, 5.561, 3.334], [7.069, 0.35, 1.22], [4.307, 9.146, 5.973], [0.926, 0.054, 3.835], [1.966, 1.187, 1.481], [2.157, 2.571, 7.166], [1.831, 5.347, 6.371], [10.057, 8.889, 5.952], [3.602, 8.369, 0.792], [1.611, 4.345, 9.081], [8.626, 2.418, 2.444], [1.082, 7.228, 8.002], [10.084, 1.205, 7.58], [4.31, 0.467, 0.858], [8.277, 4.322, 4.168], [1.864, 10.361, 6.346], [1.205, 7.998, 3.712], [4.373, 5.426, 9.298], [8.462, 0.454, 9.607], [1.902, 6.422, 0.044], [3.784, 8.057, 3.447], [6.718, 3.476, 0.853], [6.302, 8.476, 9.009], [10.454, 5.3, 4.785], [3.786, 0.223, 3.48], [1.249, 9.348, 9.201], [9.873, 5.76, 9.894], [0.265, 6.364, 1.796], [4.4, 1.315, 6.008], [1.216, 8.824, 1.276], [9.082, 6.521, 6.609], [0.088, 4.048, 2.362], [9.173, 8.396, 1.014], [4.397, 6.081, 6.468], [8.922, 8.169, 8.995], [6.807, 6.023, 9.718], [5.093, 3.434, 7.624], [4.856, 5.875, 1.491], [6.375, 8.682, 3.993], [5.904, 5.789, 4.281], [3.633, 7.718, 8.506], [5.917, 0.928, 8.249], [9.086, 7.461, 3.778], [6.034, 3.209, 4.345], [2.256, 1.561, 9.507], [7.486, 10.172, 6.608], [7.829, 5.641, 2.005], [4.548, 3.003, 2.375], [8.765, 10.356, 4.231], [6.107, 0.931, 3.67], [10.125, 3.796, 7.455], [7.164, 5.002, 7.196], [6.224, 8.393, 1.121], [3.808, 3.737, 5.162], [10.249, 2.938, 10.388], [2.327, 3.88, 1.02], [9.91, 0.45, 1.676], [10.058, 2.178, 4.664]], "Zr": [[7.906, 1.358, 7.844], [0.368, 1.926, 2.696], [5.609, 9.604, 7.418], [8.027, 8.653, 5.179], [6.057, 4.121, 9.399], [2.569, 9.436, 4.52], [5.498, 9.935, 2.319], [7.81, 1.996, 4.178], [2.533, 10.122, 0.223], [10.135, 9.174, 2.674], [3.885, 1.816, 8.101], [4.978, 7.15, 10.346], [6.036, 4.664, 2.488], [10.434, 0.423, 5.712], [7.642, 6.905, 8.109], [1.929, 4.269, 4.59]]}}, "structure_relaxed_by_dft": {"cubic_cell_side_angstrom": 10.455, "positions_angstrom": {"Hf": [[0.159, 7.649, 10.084], [2.397, 7.073, 2.091], [2.734, 5.831, 8.128], [4.977, 7.42, 4.961], [5.493, 4.501, 5.953], [8.879, 4.448, 6.117], [7.686, 9.215, 10.447], [8.183, 1.981, 0.53], [0.496, 6.98, 5.826]], "Nb": [[4.337, 1.957, 4.293], [0.796, 2.629, 8.428], [3.433, 2.426, 0.992], [0.607, 4.722, 0.408], [2.337, 8.901, 7.66], [9.307, 5.59, 3.006]], "O": [[4.481, 2.771, 9.902], [6.581, 7.762, 6.464], [7.705, 2.897, 9.104], [3.684, 10.164, 8.45], [7.899, 2.567, 6.18], [2.309, 7.874, 5.983], [2.271, 2.396, 3.778], [2.537, 5.536, 3.363], [7.045, 0.34, 1.211], [4.294, 9.136, 5.945], [0.919, 0.059, 3.819], [1.951, 1.184, 1.464], [2.144, 2.567, 7.14], [1.813, 5.345, 6.374], [10.048, 8.886, 5.921], [3.614, 8.363, 0.801], [1.608, 4.33, 9.067], [8.618, 2.4, 2.437], [1.077, 7.233, 7.981], [10.075, 1.192, 7.579], [4.301, 0.485, 0.854], [8.253, 4.319, 4.161], [1.864, 10.351, 6.335], [1.205, 7.961, 3.718], [4.367, 5.418, 9.279], [8.458, 0.445, 9.589], [1.915, 6.417, 0.003], [3.775, 8.032, 3.441], [6.702, 3.474, 0.858], [6.292, 8.455, 8.99], [10.426, 5.279, 4.765], [3.769, 0.212, 3.467], [1.233, 9.338, 9.196], [9.846, 5.749, 9.849], [0.291, 6.352, 1.754], [4.407, 1.295, 6.001], [1.233, 8.787, 1.287], [9.07, 6.515, 6.583], [0.065, 4.047, 2.329], [9.164, 8.375, 1.016], [4.388, 6.077, 6.464], [8.911, 8.161, 8.975], [6.802, 6.01, 9.707], [5.085, 3.427, 7.606], [4.796, 5.881, 1.505], [6.365, 8.675, 3.98], [5.874, 5.776, 4.267], [3.631, 7.715, 8.484], [5.898, 0.925, 8.262], [9.083, 7.451, 3.768], [6.023, 3.208, 4.347], [2.258, 1.573, 9.495], [7.457, 10.155, 6.603], [7.814, 5.622, 1.998], [4.537, 3.01, 2.378], [8.738, 10.38, 4.249], [6.085, 0.943, 3.645], [10.107, 3.78, 7.453], [7.157, 4.988, 7.18], [6.223, 8.359, 1.121], [3.799, 3.718, 5.168], [10.23, 2.92, 10.358], [2.323, 3.887, 1.019], [9.881, 0.442, 1.663], [10.084, 2.224, 4.659]], "Zr": [[7.881, 1.345, 7.838], [0.372, 1.915, 2.671], [5.577, 9.584, 7.41], [8.006, 8.655, 5.171], [6.058, 4.111, 9.383], [2.562, 9.417, 4.513], [5.479, 9.901, 2.31], [7.79, 1.999, 4.169], [2.532, 10.094, 0.227], [10.13, 9.144, 2.669], [3.879, 1.819, 8.083], [4.97, 7.139, 10.308], [5.994, 4.657, 2.487], [10.421, 0.45, 5.698], [7.641, 6.886, 8.092], [1.91, 4.229, 4.624]]}}, "run_times": ["melt and quench on the learned potential PET-MAD-S 1.6 (with VASP's single points, to correct its pressure), 6 runs (96 to 103 atoms): 4,986 to 11,513 s each on 4 vCPUs (AMD EPYC, Intel Xeon).", "r²SCAN+rVV10 relaxation in VASP, 6 runs (96 to 103 atoms): 248 to 915 s each on 16 vCPUs (AMD EPYC, Intel Xeon).", "r²SCAN response to a field in VASP, 4 runs (96 to 103 atoms): 1,126 to 2,189 s each on 16 vCPUs (AMD EPYC, Intel Xeon).", "r²SCAN+rVV10 force constants in VASP, 4 runs (96 to 103 atoms): 561 to 898 s each on 16 vCPUs (AMD EPYC).", "r²SCAN+rVV10 elastic constants in VASP, 6 runs (96 to 103 atoms): 604 to 1,525 s each on 16 vCPUs (AMD EPYC, Intel Xeon).", "HSE06 levels in VASP, 4 runs (96 to 103 atoms): 189 to 331 s each on 16 vCPUs (AMD EPYC, Intel Xeon).", "r²SCAN optical spectrum in VASP, 4 runs (96 to 103 atoms): 562 to 1,008 s each on 16 vCPUs (AMD EPYC, Intel Xeon).", "r²SCAN response to a field in VASP (again, by damped steps, as the Born charges had missed their sum rule) (103 atoms): 4,741 s on 16 vCPUs (AMD EPYC)."]}